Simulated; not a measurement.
{"formula": "SrMgP2O7", "space_group": "P2_1/c", "property": "Seebeck coefficient against doping and temperature", "of": {"carriers": "electrons"}, "method": {"name": "Boltzmann equation at a constant relaxation time, on HSE06's bands with spin–orbit coupling, as our own script fitted them to its levels and r²SCAN's", "program": "The DFT code and BoltzTraP2 26.3.1", "known_error": "In our only tests with gaps over 1 eV in r²SCAN, on three oxides and TiCoSb, whose gaps reach 2.2 eV, it fell short of all 14 measured coefficients, typically by a third. Our checks add no k-points between the lines that a note describes, so a value can occasionally be off by several times what they show, above all where many bands cross near an edge, as in a supercell."}, "notes": ["Each mass is that of one parabolic band with as many electrons and the same conductivity or Seebeck coefficient.", "The values without an axis are for grains of all orientations side by side. In so low a symmetry the axes are the conductivity's principal ones, which are found anew at each doping and temperature.", "While one sign of carrier conducts, the coefficient depends on how the relaxation time changes with energy, and not on its length. The second set of values has scattering in proportion to the density of states, which in doped crystals missed measurements by more, nearly always falling short, and sometimes had the wrong sign.", "The highest power factor is sought among the dopings of 10¹⁷ to 10²¹ per cm³ that give the coefficient the carriers' own sign, and leave the Fermi level within 0.5 eV of the gap.", "Doping only moves the Fermi level in the static crystal's bands, which is crude at 10²¹ per cm³. Phonon drag and polarons are left out, and whether the crystal can be so doped or so heated isn't calculated.", "The remaining notes are on the crystal's structure and ground state.", "The gap in r²SCAN is typically 20 to 30% too narrow, by our tests."], "caution": "Some of these results are doubtful; see the notes after them.", "values": {"net_doping_per_cm3": [1e+18, 1e+19, 1e+20, 1e+21], "seebeck_coefficient_microvolt_per_K": {"300 K": [-400, -210, -67, null], "600 K": [-490, -295, -122, null], "900 K": [-543, -346, -162, null]}, "seebeck_coefficient_with_scattering_by_density_of_states_microvolt_per_K": {"300 K": [-356, -169, -44, null], "600 K": [-444, -250, -87, null], "900 K": [-495, -299, -121, null]}, "seebeck_coefficient_by_axis_microvolt_per_K": {"best conducting": {"300 K": [-400, -210, -67, null], "600 K": [-490, -295, -121, null], "900 K": [-542, -346, -162, null]}, "second": {"300 K": [-400, -210, -67, null], "600 K": [-490, -295, -121, null], "900 K": [-543, -346, -162, null]}, "third": {"300 K": [-400, -209, -67, null], "600 K": [-490, -295, -122, null], "900 K": [-544, -347, -163, null]}}, "conductivity_over_relaxation_time_1e18_per_ohm_m_s": {"300 K": [0.058, 0.57, 5.5, null], "600 K": [0.056, 0.56, 5.5, null], "900 K": [0.055, 0.55, 5.4, null]}, "conductivity_over_relaxation_time_by_axis_1e18_per_ohm_m_s": {"best conducting": {"300 K": [0.059, 0.59, 5.7, null], "600 K": [0.058, 0.58, 5.6, null], "900 K": [0.056, 0.56, 5.5, null]}, "second": {"300 K": [0.057, 0.57, 5.5, null], "600 K": [0.056, 0.55, 5.4, null], "900 K": [0.054, 0.54, 5.3, null]}, "third": {"300 K": [0.057, 0.56, 5.4, null], "600 K": [0.055, 0.55, 5.4, null], "900 K": [0.054, 0.54, 5.3, null]}}, "fermi_level_above_the_conduction_band_bottom_eV": {"300 K": [-0.05, 0.02, 0.16, null], "600 K": [-0.16, -0.04, 0.14, null], "900 K": [-0.29, -0.11, 0.12, null]}, "conductivity_mass_in_electron_masses": {"300 K": [0.49, 0.49, 0.51, null], "600 K": [0.5, 0.5, 0.52, null], "900 K": [0.51, 0.51, 0.53, null]}, "seebeck_mass_in_electron_masses": {"300 K": [0.48, 0.48, 0.49, null], "600 K": [0.49, 0.49, 0.49, null], "900 K": [0.49, 0.49, 0.49, null]}, "highest_power_factor_over_relaxation_time_1e10_W_per_m_K2_s": {"300 K": 2.9, "600 K": 8.1, "900 K": 14}, "doping_at_that_power_factor_per_cm3": {"300 K": 3e+19, "600 K": 8e+19, "900 K": 1e+20}, "seebeck_coefficient_at_that_power_factor_microvolt_per_K": {"300 K": -134, "600 K": -134, "900 K": -138}, "gap_of_these_bands_eV": 7.39}, "structure": {"cell": {"a": 5.312, "b": 8.291, "c": 13.748, "beta": 112.15}, "sites": [["Sr", "4e", 0.0077, 0.1609, 0.2213], ["Mg", "4e", 0.2854, 0.6493, 0.6089], ["P", "4e", 0.3355, 0.2, 0.02], ["P", "4e", 0.4218, 0.0352, 0.6672], ["O", "4e", 0.1081, 0.1892, 0.9123], ["O", "4e", 0.203, 0.0635, 0.7109], ["O", "4e", 0.2748, 0.0966, 0.1007], ["O", "4e", 0.312, 0.6165, 0.7642], ["O", "4e", 0.3239, 0.1143, 0.5526], ["O", "4e", 0.3797, 0.668, 0.4773], ["O", "4e", 0.4734, 0.6409, 0.1534]], "relaxed_in": "r²SCAN", "starting_structure": "a measured one from the Crystallography Open Database"}, "ground_state": {"method": "r²SCAN", "program": "dft", "energy_above_hull_meV_per_atom": 0, "magnetic_order": "none"}, "notes_on_the_results": {"notes": ["The bands are r²SCAN's, corrected by a fit to HSE06's own levels at 34 k-points. Near the edges the fit misses a point that is left out of it by about 1 meV, on average.", "The bands have a gap of 7.39 eV, against a gap of 6.26 eV in r²SCAN with spin–orbit coupling.", "The sums count the calculated bands' states within 1.2 eV of the band edges, with BoltzTraP2's limit on the Fermi function's argument (fd._FD_XMAX) set to 60. For the second set, our script finds the mean squared velocity at each energy in bins of 0.005 meV, on up to eight randomly shifted k-meshes.", "BoltzTraP2 interpolated the bands from 1,023 k-points that symmetry leaves distinct, and misses further points near the edges by about 1 meV. The crystal's lattice planes lie up to 12.7 Å apart, so each k-point near a band edge was put on a line of 16 across the zone, at right angles to those planes. As a check, the sums were repeated with lines of half as many, and with a Fourier series that is smoother from one line to the next, each time with other random shifts. That changes the given tables of Seebeck coefficients and conductivities by 5% or less, with a coefficient's size taken as at least 86 μV/K and at most 500.", "A null Seebeck coefficient at one doping is where the Fermi level would lie over 0.5 eV beyond the gap, which wasn't calculated."]}, "run_times": {"this_property": ["r²SCAN+SOC single point with band energies, 5 runs (44 atoms, 24 k-points): from 29 s (bands at 4 k-points) to 1.8 min (bands at 46 k-points) on 16 vCPUs (AMD EPYC), summing to 5.4 min.", "Gaussian-process model of a hybrid's correction to the bands, 3 runs: 1 to 2 s each on 4 vCPUs, summing to 4 s.", "HSE06+SOC single point with band energies, 5 runs (44 atoms, 6 k-points, bands at 6 k-points, light settings): 99 s to 2.1 min each on 32 vCPUs (AMD EPYC), summing to 9.4 min.", "r²SCAN+SOC single point with band energies, 17 runs (44 atoms, 24 k-points): from 93 s (bands at 54 k-points) to 9.2 min (bands at 53 k-points) on 16 vCPUs (Intel Xeon), summing to 73 min.", "BoltzTraP2, band interpolation and Boltzmann transport, 3 runs (44 atoms, 26 bands): from 38 s (515 irreducible k-points) to 58 s (1,023 irreducible k-points) on 4 vCPUs (AMD EPYC), summing to 2.4 min.", "Together these used 26 vCPU-hours."]}}